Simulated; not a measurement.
{"formula": "LaInO3", "space_group": "P6_3/mmc", "property": "dielectric response", "method": {"name": "r²SCAN perturbation theory, at 0 K", "program": "dft", "known_error": "In our tests against measurements, in r²SCAN, electronic permittivities of main-group and closed-shell compounds were typically 4% too high (65 crystals), and static ones under 20 were 4% off (85, mostly measured at room temperature)."}, "notes": ["The indices and the reflectance, at normal incidence, hold well below the gap and above the vibrations, and the polarisability is by Clausius and Mossotti's relation. A single permittivity is a mean over directions, and the single index and the reflectance follow from the mean electronic permittivity. The principal indices are listed lowest first, and the birefringence is their spread.", "Tensors have x along a and y in the plane of a and b, and a Born tensor is that of the atom at its site's listed position, with a row for each direction of the field. An element's sites are numbered in the structure's order.", "The listed frequencies are harmonic, at Γ and transverse, with each degenerate set given once. Stability away from Γ wasn't calculated.", "The remaining notes are on the crystal's structure and ground state.", "The gap in r²SCAN is typically 20 to 30% too narrow, by our tests."], "values": {"static_permittivity": 19.3, "electronic_permittivity": 4.18, "ionic_permittivity": 15.1, "refractive_index": 2.04, "principal_refractive_indices": [2.028, 2.053, 2.053], "birefringence": 0.025, "reflectance_below_the_gap": 0.118, "electronic_polarisability_Å3_per_formula_unit": 9.64, "static_permittivity_tensor": [[14.0, 0, 0], [0, 14.0, 0], [0, 0, 29.8]], "electronic_permittivity_tensor": [[4.21, 0, 0], [0, 4.21, 0], [0, 0, 4.11]], "born_charges_e": [{"site": "La", "mean": 4.07, "tensor": [[4.36, 0, 0], [0, 4.36, 0], [0, 0, 3.5]]}, {"site": "In", "mean": 3.11, "tensor": [[2.94, 0, 0], [0, 2.94, 0], [0, 0, 3.44]]}, {"site": "O1", "mean": -2.21, "tensor": [[-2.36, 0, 0], [0, -2.36, 0], [0, 0, -1.92]]}, {"site": "O2", "mean": -2.48, "tensor": [[-2.47, 0, 0], [0, -2.47, 0], [0, 0, -2.51]]}], "infrared_active_frequencies_cm-1": [99, 100, 284, 289, 394, 511], "permittivity_that_each_adds": [7.63, 0.0, 6.18, 0.37, 0.35, 0.57], "other_optical_frequencies_cm-1": [71, 77, 136, 136, 290, 322, 334, 349, 400, 590, 592, 635], "highest_polar_longitudinal_frequency_cm-1": 631}, "measured": ["Measured on LaInO3 (orthorhombic perovskite, Pnma): static permittivity 23.7 (single crystal)."], "structure": {"cell": {"a": 3.837, "c": 12.318}, "sites": [["La", "2a", 0, 0, 0], ["In", "2c", "1/3", "2/3", 0.25], ["O", "2b", 0, 0, 0.25], ["O", "4f", "1/3", "2/3", 0.0818]], "relaxed_in": "r²SCAN", "starting_structure": "a calculated one from the Alexandria database"}, "ground_state": {"method": "r²SCAN", "program": "dft", "energy_above_hull_meV_per_atom": 30, "magnetic_order": "none"}, "notes_on_the_results": {"notes": ["Of the 15.1 that the ions add to the mean permittivity, 7.63 comes from the vibration at 99 cm⁻¹ (kinetic energy 51% O, 39% La and 10% In) and 6.18 from that at 284 cm⁻¹ (85% O and 12% La). The polar vibrations' mean frequency, weighted by what each adds and taken over inverse squares, is 132 cm⁻¹.", "The lowest optical vibration's kinetic energy is 89% La and 11% O, and the highest one's 88% O and 12% In.", "The structure's symmetry forbids piezoelectricity.", "The remaining notes are on the crystal's structure and ground state.", "The crystal lies 30 meV per atom above another structure of this formula, a measured one (COD 2013696) in space group Pnma."]}, "run_times": {"this_property": ["r²SCAN DFPT Γ-point phonons, permittivity and Born charges with their ground state (10 atoms, 147 k-points, further k-points of its own for the field's response): 23 s on 16 vCPUs (AMD EPYC)."]}}